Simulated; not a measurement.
{"formula": "BaZrO3", "space_group": "R-3c", "property": "point defect", "of": {"defect": "V on Zr's site"}, "method": {"name": "r²SCAN supercell at one k-point, searched from several starting structures in PBEsol, relaxed in VASP, given its energies by single points in our DFT code, corrected for its size, and set against HSE06's band edges", "program": "VASP 6.6.1 for the supercells' structures, with our DFT code for their energies, our DFT code for the band edges and the permittivity, and pydefect 0.10.1 for the correction", "known_error": "Twenty-nine levels of Ti to Cu, nearly all in tetrahedral semiconductors, were 0.2 eV from measured ones on average, but both in gaps of over 3.5 eV were 0.8 too high; formation energies were 0.5 eV off for Schottky and Frenkel pairs, nearly all in halides, and a like calculation of neutral oxygen vacancies was 0.8 eV off. All those tests but the oxygen vacancies' had VASP's energies for the supercells, and not our DFT code's. The cells weren't relaxed again in our DFT code, which would usually change the energies only slightly. A capture's relaxation and emission peak are more sensitive to that."}, "notes": ["Charges from +2 to −3 were calculated, in a supercell of 60 atoms whose images lie 10.3 Å apart. There, at one mean-value k-point, away from Γ, VASP relaxed 26 defect structures with PBEsol, and then, with r²SCAN, the best at each charge that the defect held. A relaxation stops, often at its first step in the second functional, once it is predicted to gain under 4 meV more in the first or 8 meV in the second, and that gain is counted. One that runs out of steps may have up to 50 meV left. The size correction (after Kumagai and Oba) uses a static permittivity of 53 to 54 by axis.", "Where V has a partly filled d or f shell, its levels are less sure, since r²SCAN misplaces such a shell.", "The remaining notes are on the crystal's structure and ground state.", "The gap in r²SCAN is typically 20 to 30% too narrow, by our tests."], "caution": "Some of these results are doubtful; see the notes after them.", "values": {"host_band_gap_eV": 4.7, "stable_charges": [1, 0, -1, -2], "transition_levels": [{"charges": "+1/0", "above_valence_band_eV": 2.56, "below_conduction_band_eV": 2.14}, {"charges": "0/-1", "above_valence_band_eV": 3.07, "below_conduction_band_eV": 1.63}, {"charges": "-1/-2", "above_valence_band_eV": 3.88, "below_conduction_band_eV": 0.82}], "formation_energy_with_fermi_level_at_valence_band_top_eV": {"+1": -1.8, "0": 0.76, "-1": 3.83, "-2": 7.72}, "formation_energy_with_fermi_level_in_mid_gap_eV": 0.55, "growth_for_these_energies": {"favours_the_defect": "most", "chemical_potentials_from_elements_at_0_K_eV": {"V": -0.15, "Zr": -2.97}, "in_equilibrium_with": ["solid Ba₃V₂O₈ from the Materials Project", "solid Ba₈V₇O₂₂ from the Materials Project", "solid BaV₁₃O₁₈ from the Materials Project"]}, "unpaired_electrons": {"+1": 0, "0": 1, "-1": 2, "-2": 3}, "capture_of_a_carrier": {"charge_before": 0, "captures": "hole", "zero_phonon_line_eV": 2.56, "relaxation_energy_eV": 0.94, "mean_phonon_energy_meV": 70, "huang_rhys_factor": 13.5, "classical_barrier_to_nonradiative_capture_eV": 0.7, "emission_peak_if_radiative_eV": 1.62, "emission_width_at_300_K_eV": 0.65}}, "structure": {"cell": {"a": 5.947, "c": 14.564}, "sites": [["Ba", "6a", 0, 0, 0.25], ["Zr", "6b", 0, 0, 0], ["O", "18e", 0.4921, 0, 0.25]], "relaxed_in": "r²SCAN", "starting_structure": "a calculated one from the Open Quantum Materials Database"}, "ground_state": {"method": "r²SCAN", "program": "our DFT code", "energy_above_hull_meV_per_atom": 0, "magnetic_order": "none"}, "notes_on_the_results": {"notes": ["Aligned by the mean electrostatic potential, HSE06's valence-band top lies 0.72 eV below r²SCAN's, and its conduction-band bottom 0.29 eV above r²SCAN's, whose gap is 3.69 eV with the supercell's settings. Unless it is said below, a deep level stays put while those edges move, so its depth changes by that edge's shift.", "The formation energies and levels are from single points in our DFT code with r²SCAN, at the same k-point, on the structures that VASP relaxed: the perfect cell's and the defect's at charges of +1, 0, −1, −2 and −3. The elements' energies are our DFT code's too, as the chemical potentials are. The structures, the spins, the orbitals that decide which states count and the relaxation that follows a capture are VASP's. So are r²SCAN's own gap and band edges above, and the energy by which the perfect crystal traps a carrier, which therefore compares only roughly with the energies here.", "At a charge of +1, it has 6 O at 1.90 to 1.97 Å, where Zr had 6 O at 2.10 Å. At a charge of 0, with one unpaired electron and 87% of the atoms' spin on one V, it has 6 O at 1.88 to 2.06 Å, where Zr had 6 O at 2.10 Å. At a charge of −1, with two unpaired electrons and 93% of the atoms' spin on one V, it has 6 O at 2.05 to 2.12 Å, where Zr had 6 O at 2.10 Å. At a charge of −2, with three unpaired electrons and 88% of the atoms' spin on one V, it has 6 O at 2.13 Å, where Zr had 6 O at 2.10 Å.", "At a charge of 0 the defect can capture a hole from the valence-band top, which frees 2.56 eV. The atoms then move, by 1.7 amu^½ Å in mass-weighted distance, and give 0.94 eV to phonons, so the emission peaks at 1.62 eV. Of that relaxation, 0.43 eV is the correction for the cell's size, mostly for the ions' polarisation beyond it. The motion and its forces are only those within the cell. By the forces that set off that motion, the phonons' mean energy is 70 meV, and so the Huang–Rhys factor is 14. That makes the band 0.60 eV wide at half its height in the cold, and 0.65 eV at 300 K. The two states' parabolas cross 0.70 eV up, which is the classical barrier to capture without light. Any error in HSE06's gap passes into these energies. Stiff modes rule the phonons' mean energy, so the Huang–Rhys factor is a lower bound. This isn't the light of a transition within V's own d or f shells, which wasn't calculated. The hole is taken from its band's edge, though by this method it first traps itself in this crystal, by 0.37 eV, which would lower the zero-phonon line by as much. In our tests in GaN, this method's emission peaks were 0.15 to 0.9 eV too low.", "With the Fermi level at the valence-band top, the formation energy is 14.45 eV at a charge of −3. By these runs that charge is never stable, and in a larger cell the defect may not keep it.", "O₂ is taken as no richer than at 1000 K and 1 bar, and all else is at 0 K. With the Fermi level less than 1.80 eV above the valence-band top, or less than 0.87 eV below the conduction-band bottom, its energy is below zero, so it would form until it had pushed the Fermi level back.", "Only the nearest neighbours are listed, so longer bonds may be left out. HSE06 often makes so wide a gap too narrow, by a few tenths of an eV or, in the widest, by over 2 eV, so levels may lie further from one edge or both than is given, and one just inside the true gap may be missed. The edges' error also passes into the formation energies of charged states, and of those with a shallow or localised carrier.", "The remaining notes are on the crystal's structure and ground state.", "The crystal's structure is within 0.1 Å of space group Pm-3m."]}, "run_times": {"this_property": ["Our DFT code, r²SCAN single point, 2 runs (10 atoms): 6 s (4×4×4 k-mesh) and 10 s (7×7×7 k-mesh) on 4 vCPUs (AMD EPYC).", "Our DFT code, HSE06 single point (10 atoms, 50 k-points): 11 s on 16 vCPUs (AMD EPYC).", "Our DFT code, r²SCAN single point with band energies (10 atoms, 5×5×5 k-mesh, bands at 4 k-points): 7 s on 4 vCPUs (AMD EPYC).", "Our DFT code, r²SCAN DFPT Γ-point phonons, permittivity and Born charges with their ground state (10 atoms, 4×4×4 k-mesh, further k-points of its own for the field's response): 14 s on 16 vCPUs (AMD EPYC).", "pydefect, finite-size charge corrections, 30 runs: 2 to 3 s each on 4 vCPUs (AMD EPYC), summing to 66 s.", "Our DFT code, r²SCAN single point, 6 runs (60 atoms, 1 k-point): from 11 s to 97 s (spin-polarised, charged cell) on 4 vCPUs (Intel Xeon), summing to 5.2 min.", "Its runs, timed or not, include those on the perfect crystal, and any on an element, but not those behind its hull of competing phases."]}}